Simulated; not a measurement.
{"formula": "Ba2MgZrSe5", "space_group": "Cmc2_1", "property": "electric field gradients and quadrupole couplings", "method": {"name": "r²SCAN+rVV10", "program": "dft", "known_error": "In our tests on 74 crystals, 83 quadrupole couplings of various elements lay typically 10% from the measured ones, and within 25% four times in five, though small ones can be far off."}, "notes": ["The gradients are for atoms at rest. Vzz is the tensor's principal value of largest size. A coupling is the size of eQVzz/h, for the isotope's tabulated quadrupole moment Q (Stone, IAEA, INDC(NDS)-0833, 2021). A site's number counts its element's sites in the structure's order."], "caution": "Some of these results are doubtful; see the notes after them.", "structure": {"cell": {"a": 4.189, "b": 18.417, "c": 13.256}, "sites": [["Ba", "4a", 0, 0.1082, 0], ["Ba", "4a", 0, 0.1295, 0.3767], ["Mg", "4a", 0, 0.4437, 0.2363], ["Zr", "4a", 0, 0.2114, 0.6672], ["Se", "4a", 0, 0.0637, 0.6296], ["Se", "4a", 0, 0.2833, 0.0335], ["Se", "4a", 0, 0.3057, 0.3058], ["Se", "4a", 0, 0.3524, 0.6836], ["Se", "4a", 0, 0.4978, 0.9049]], "relaxed_in": "r²SCAN+rVV10", "starting_structure": "a calculated one from the Alexandria database"}, "values": {"sites": {"Ba1": {"Vzz_1e21_V_per_m2": -10.5, "asymmetry": 0.63, "isotope": "137Ba", "quadrupole_coupling_size_MHz": 59.6, "highest_NQR_line_MHz": 31.7}, "Ba2": {"Vzz_1e21_V_per_m2": 3.83, "asymmetry": 0.8, "isotope": "137Ba", "quadrupole_coupling_size_MHz": 21.9, "highest_NQR_line_MHz": 12.1}, "Mg": {"Vzz_1e21_V_per_m2": 2.11, "asymmetry": 0.47, "Vzz_axis": "towards a neighbouring Se", "isotope": "25Mg", "quadrupole_coupling_size_MHz": 10.2, "highest_NQR_line_MHz": 2.93}, "Zr": {"Vzz_1e21_V_per_m2": -7.39, "asymmetry": 0.4, "isotope": "91Zr", "quadrupole_coupling_size_MHz": 31.4, "highest_NQR_line_MHz": 9.15}, "Se1": {"Vzz_1e21_V_per_m2": 2.6, "asymmetry": 0.15}, "Se2": {"Vzz_1e21_V_per_m2": -10.5, "asymmetry": 0.67}, "Se3": {"Vzz_1e21_V_per_m2": 6.73, "asymmetry": 0.67}, "Se4": {"Vzz_1e21_V_per_m2": 2.83, "asymmetry": 0.71}, "Se5": {"Vzz_1e21_V_per_m2": 5.64, "asymmetry": 0.59}}}, "ground_state": {"method": "r²SCAN+rVV10", "program": "dft", "energy_above_hull_meV_per_atom": 38, "magnetic_order": "none"}, "notes_on_the_results": {"notes": ["Where the asymmetry is near 1, Vzz's sign and axis say little.", "The remaining notes are on the crystal's structure and ground state.", "At its size, the gap in r²SCAN+rVV10 is typically 20 to 40% too narrow, by our tests, and can be under half the real one."]}, "run_times": {"this_property": ["r²SCAN+rVV10 single point with electric field gradients (18 atoms, 80 k-points): 23 s on 16 vCPUs (AMD EPYC)."]}}